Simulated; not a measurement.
{"formula": "Li2AgYBr6", "space_group": "C2", "property": "Bader charges", "method": {"name": "r²SCAN+rVV10, with Bader's analysis of the density", "program": "our DFT code", "known_error": "In our tests on over 100 crystals, our DFT code's and VASP's mean charges of an element differed by 0.01 e in the median, and by about 0.3 e at most, in perchlorates, where our DFT code's match a calculation with all the electrons."}, "notes": ["A Bader charge is not an oxidation state: in a salt it's usually smaller, and in an alloy it also counts how the atoms share the space.", "Our own script averages the atoms' charges, and gives any maximum of the density on a bond between two like atoms of a non-metal or metalloid to those atoms.", "The remaining notes are on the crystal's structure and ground state.", "r²SCAN+rVV10 puts Cu's and Ag's filled d levels too high, so such a compound's gap is typically 1 to 2 eV too narrow, and can close."], "values": {"mean_charges_e": {"Li": 0.91, "Ag": 0.55, "Y": 2.09, "Br": -0.74}, "mean_basin_volumes_Å3": {"Li": 3.9, "Ag": 19.7, "Y": 14.6, "Br": 36.9}}, "structure": {"cell": {"a": 6.862, "b": 11.894, "c": 6.881, "beta": 109.09}, "sites": [["Li", "2a", 0, 0, 0], ["Li", "2a", 0, 0.3394, 0], ["Ag", "2b", 0, 0.5093, 0.5], ["Y", "2a", 0, 0.6688, 0], ["Br", "4c", 0.2468, 0.4992, 0.2407], ["Br", "4c", 0.237, 0.1681, 0.2364], ["Br", "4c", 0.2474, 0.8376, 0.2369]], "relaxed_in": "r²SCAN+rVV10", "starting_structure": "a calculated one, made by putting other elements into a structure from the Materials Project or the Crystallography Open Database and relaxing it with the learned potential PET-OMat"}, "ground_state": {"method": "r²SCAN+rVV10", "program": "our DFT code", "energy_above_hull_meV_per_atom": 12, "magnetic_order": "none"}, "run_times": {"this_property": ["Our DFT code, r²SCAN+rVV10 single point with Bader charges (10 atoms, 160 k-points): 14 s on 16 vCPUs (Intel Xeon)."]}}